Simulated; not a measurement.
{"formula": "Mn2BrCl3", "space_group": "C2/m", "property": "refractive index and optical absorption", "method": {"name": "r²SCAN+U+rVV10 by independent particles, moved to HSE06's gap, without excitons, local fields, phonons or spin–orbit coupling", "program": "dft", "known_error": "We have no test on magnets, and in our tests on 54 other crystals with direct gaps over 1.2 eV, it missed the refractive index measured below the gap by 3% on average."}, "notes": ["In a magnet one shift for all transitions is crude, and those within an ion's own shell, which colour many such crystals, are missing. Local fields would lower the index and the absorption most for light polarised perpendicular to its layers. In our tests on four layered semiconductors, that index less the one within the layers was 0.2 to 0.6 too high, so a large birefringence may be half the real one, and a small one many times too small or of the wrong sign.", "The onsets share the error of HSE06's gap. We have no test on such salts of divalent manganese, and in our tests on ten ionic halides without moments, to which it gave 4 to 6 eV, HSE06 was 1.1 to 2.6 eV narrower than the measured band gap.", "The remaining notes are on the crystal's structure and ground state.", "In our tests on five chlorides and bromides, the gap in r²SCAN with a U was up to 1.5 eV too narrow.", "r²SCAN+U+rVV10 can choose the wrong magnetic order, or give one to a crystal that really has none."], "values": {"refractive_index_at_long_wavelengths": 1.85, "electronic_permittivity": 3.43, "refractive_index_at_589_nm": 1.89, "refractive_index_at_589_nm_by_polarisation": {"perpendicular to the bc plane": 1.85, "along c": 1.9, "along b": 1.9}, "birefringence_at_long_wavelengths": 0.045, "birefringence_at_589_nm": 0.05, "abbe_number": 37, "onset_of_direct_absorption_at_1_per_μm_eV": 5.31, "onset_above_band_gap_eV": 1.02, "onset_of_direct_absorption_at_10_per_μm_eV": 6.02, "direct_absorption_at_589_nm_per_μm": 0, "efficiency_of_an_ideal_solar_cell_0.5_μm_thick_by_direct_absorption_percent": 0.0}, "structure": {"cell": {"a": 15.952, "b": 3.74, "c": 12.92, "beta": 131.52}, "sites": [["Mn", "4i", 0.2519, 0, 0.1257], ["Mn", "4i", 0.2455, 0, 0.6202], ["Br", "4i", 0.1223, 0, 0.1881], ["Cl", "4i", 0.1329, 0, 0.696], ["Cl", "4i", 0.3669, 0, 0.5535], ["Cl", "4i", 0.3646, 0, 0.0532]], "relaxed_in": "r²SCAN+U+rVV10 (U = 1.7 eV on Mn)", "starting_structure": "a calculated one from the Alexandria database"}, "ground_state": {"method": "r²SCAN+U+rVV10", "program": "dft", "energy_above_hull_meV_per_atom": 4, "magnetic_order": "antiferromagnetic"}, "notes_on_the_results": {"notes": ["Every transition is moved up by 0.67 eV, which makes the least direct gap 4.28 eV, as in HSE06. That is also its band gap.", "The transition across r²SCAN+U+rVV10's least direct gap is forbidden or nearly so: its Kane energy 2|p|²/m is under 0.01 eV. The first transition at that point whose mean Kane energy is 1 eV or more lies 1.61 eV higher.", "Direct absorption that is under 1 per μm, but can still matter in a thick piece, begins at the least direct gap of 4.28 eV.", "Some polarisation reaches 1 per μm at 5.10 eV, and at 5.53 eV all of them do, a spread of 0.42 eV. The first polarisation lies nearly perpendicular to the bc plane and the last at 22° from c, 72° apart.", "Up to 11 eV, the mean ε₂, smoothed by 0.1 eV, has peaks of 5.4 at 8.4 eV and 5.0 at 10.5 eV."]}, "run_times": {"this_property": ["HSE06 single point with band energies (24 atoms, 15 k-points, bands at 10 k-points, spin-polarised): 1.7 min on 16 vCPUs (Intel Xeon).", "r²SCAN+U+rVV10 single point with independent-particle optics (24 atoms, 72 k-points, 262 bands, k·p interpolation between the k-points, spin-polarised): 87 s on 16 vCPUs (AMD EPYC).", "r²SCAN+U+rVV10 single point with independent-particle optics (24 atoms, 72 k-points, 1 k-point for the optics, 94 empty bands, spin-polarised): 88 s on 16 vCPUs (Intel Xeon).", "Together these used 74 vCPU-minutes."]}}